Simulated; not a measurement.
{"formula": "BiInAl2S6", "space_group": "C2/c", "property": "dielectric response", "method": {"name": "r²SCAN perturbation theory, at 0 K", "program": "dft", "known_error": "In our tests of r²SCAN on salts of Pb or Bi, without spin–orbit coupling, the static permittivity was typically 17% from the measured one and up to 68% (12 crystals), and no electronic permittivity under 10 was compared with a measurement."}, "notes": ["The indices and the reflectance, at normal incidence, hold well below the gap and above the vibrations, and the polarisability is by Clausius and Mossotti's relation. A single permittivity is a mean over directions, and the single index and the reflectance follow from the mean electronic permittivity. The principal indices are listed lowest first, and the birefringence is their spread.", "Tensors have x along a and y in the plane of a and b, and a Born tensor is that of the atom at its site's listed position, with a row for each direction of the field. An element's sites are numbered in the structure's order.", "The listed frequencies are harmonic, at Γ and transverse, with each degenerate set given once. Stability away from Γ wasn't calculated."], "caution": "Some of these results are doubtful; see the notes after them.", "structure": {"cell": {"a": 12.234, "b": 11.726, "c": 6.556, "beta": 101.14}, "sites": [["Bi", "4e", 0, 0.1017, 0.25], ["In", "4e", 0, 0.7136, 0.25], ["Al", "8f", 0.1892, 0.4137, 0.2978], ["S", "8f", 0.1226, 0.1018, 0.6537], ["S", "8f", 0.1267, 0.2598, 0.1056], ["S", "8f", 0.1386, 0.4256, 0.6134]], "relaxed_in": "r²SCAN", "starting_structure": "a calculated one from the Alexandria database"}, "values": {"static_permittivity": 16.2, "electronic_permittivity": 6.74, "ionic_permittivity": 9.46, "refractive_index": 2.6, "principal_refractive_indices": [2.522, 2.627, 2.639], "birefringence": 0.117, "reflectance_below_the_gap": 0.197, "electronic_polarisability_Å3_per_formula_unit": 36.2, "static_permittivity_tensor": [[13.7, 0, 0.3], [0, 19.1, 0], [0.3, 0, 15.8]], "electronic_permittivity_tensor": [[6.37, 0, 0.07], [0, 6.97, 0], [0.07, 0, 6.89]], "born_charges_e": [{"site": "Bi", "mean": 4.59, "tensor": [[3.25, 0, -0.01], [0, 5.4, 0], [-0.37, 0, 5.11]]}, {"site": "In", "mean": 3.67, "tensor": [[3.11, 0, -0.57], [0, 4.0, 0], [-0.12, 0, 3.88]]}, {"site": "Al", "mean": 2.96, "tensor": [[3.42, 0.25, 0.43], [0.21, 2.82, 0.24], [0.46, 0.2, 2.65]]}, {"site": "S1", "mean": -2.69, "tensor": [[-3.11, -0.16, -0.55], [-0.34, -2.3, 0.16], [-0.54, 0.24, -2.68]]}, {"site": "S2", "mean": -2.23, "tensor": [[-1.62, -1.3, -0.31], [-1.15, -2.91, -0.08], [-0.04, 0.05, -2.15]]}, {"site": "S3", "mean": -2.17, "tensor": [[-1.88, -0.56, 0.71], [-0.71, -2.32, -0.27], [0.36, -0.51, -2.31]]}], "infrared_active_frequencies_cm-1": [52, 77, 79, 82, 90, 113, 121, 135, 168, 170, 189, 197, 212, 216, 226, 244, 261, 279, 280, 337, 365, 384, 415, 418, 425, 444, 453], "permittivity_that_each_adds": [0.03, 1.31, 0.79, 0.01, 0.18, 1.51, 0.78, 0.11, 1.24, 0.26, 0.4, 0.0, 0.56, 0.02, 0.09, 0.15, 0.15, 0.15, 0.0, 0.11, 0.03, 0.86, 0.01, 0.0, 0.26, 0.06, 0.39], "other_optical_frequencies_cm-1": [44, 57, 66, 70, 73, 98, 98, 107, 111, 130, 154, 172, 172, 180, 186, 209, 223, 228, 249, 263, 268, 284, 339, 358, 383, 399, 418, 426, 444, 463], "highest_polar_longitudinal_frequency_cm-1": 497}, "ground_state": {"method": "r²SCAN", "program": "dft", "energy_above_hull_meV_per_atom": 35, "magnetic_order": "none"}, "notes_on_the_results": {"notes": ["The k-mesh may be coarse for the vibrations. It wasn't refined further, since a small error in their forces would change the static permittivity by under 4%.", "Of the 9.46 that the ions add to the mean permittivity, 1.51 comes from the vibration at 113 cm⁻¹ (kinetic energy 46% S, 33% In and 16% Al), 1.31 from that at 77 cm⁻¹ (76% S and 20% Bi) and 1.24 from that at 168 cm⁻¹ (87% S). The polar vibrations' mean frequency, weighted by what each adds and taken over inverse squares, is 121 cm⁻¹.", "The lowest optical vibration's kinetic energy is 86% Bi and 11% S, and the highest one's 54% Al and 45% S.", "The structure's symmetry forbids piezoelectricity.", "The remaining notes are on the crystal's structure and ground state.", "Spin–orbit coupling narrows the gap in r²SCAN little, if at all. In our tests on such compounds of Pb, Bi or Po, that gap was typically 20 to 30% narrower than HSE06's, which may itself be too wide."]}, "run_times": {"this_property": ["r²SCAN DFPT Γ-point phonons, permittivity and Born charges with their ground state (20 atoms, 36 k-points, further k-points of its own for the field's response): 98 s on 16 vCPUs (Intel Xeon)."]}}